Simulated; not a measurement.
{"formula": "SrAgCdF6", "space_group": "C2", "property": "magnetic ground state among collinear orders", "method": {"name": "r²SCAN", "program": "dft", "known_error": "On insulators without a U in our tests, it told rightly whether a magnet has a net moment or is an antiferromagnet in 124 of 135, missed measured ordered moments by 0.4 μB on average, and gave an order to 9 of 22 that really have none. Its competing phases and elements may have used any of our builds. Put on one zero, their energies agreed within 0.13 meV per atom in nine of ten, but about one magnetic run in fifty ended in another state."}, "notes": ["The moments are spins alone, and a site's is that within a sphere whose radius is about 0.4 of its atom's shortest bond.", "A label such as F1 counts that element's sites, in the structure's order."], "caution": "Some of these results are doubtful; see the notes after them.", "values": {"magnetic_order": "ferromagnetic", "kind_of_order_is_decided_in_this_method": false, "net_moment_μB_per_formula_unit": 1.0, "magnetisation_T": 0.078, "site_moments_μB": {"Ag": 0.59, "F1": 0.09, "F3": 0.1}, "list_of_orders": [{"order": "spins opposed in all of the Ag–Ag pairs at 5.19 Å and none at 5.68 Å", "energy_meV_per_magnetic_atom": -0.2}, {"order": "parallel spins", "energy_meV_per_magnetic_atom": 0}, {"order": "spins opposed in none of the Ag–Ag pairs at 5.19 Å and half at 5.68 Å", "energy_meV_per_magnetic_atom": 0.0}, {"order": "spins opposed in all of the Ag–Ag pairs at 5.19 Å and half at 5.68 Å", "energy_meV_per_magnetic_atom": 0.1}]}, "structure": {"cell": {"a": 5.984, "b": 9.666, "c": 5.186, "beta": 92.67}, "sites": [["Ag", "2a", 0, 0, 0], ["Sr", "2b", 0, 0.6723, 0.5], ["Cd", "2a", 0, 0.3427, 0], ["F", "4c", 0.1572, 0.1626, 0.2166], ["F", "4c", 0.1618, 0.4933, 0.2547], ["F", "4c", 0.1725, 0.8421, 0.2112]], "relaxed_in": "r²SCAN", "starting_structure": "a calculated one from the Alexandria database"}, "ground_state": {"method": "r²SCAN", "program": "dft", "energy_above_hull_meV_per_atom": 98}, "notes_on_the_results": {"notes": ["By their coarse meshes of k-points, the list's energies can be several meV off.", "The lowest orders that were compared lie within 1 meV per magnetic atom of each other, so in this method the crystal would order only below about 10 K, if at all, unless other pairs of spins couple more strongly.", "The magnetic order is undecided, since the lowest states are too close to rank with confidence. One of them has opposed spins and no net moment, and the values are for another.", "No state is clearly lower than this one, of those found from seven collinear starts. The list's distances and energies, per Ag, are from rougher runs with fewer k-points, on the structure relaxed from parallel spins. With the full k-points, and relaxed only where that promised a gain, the best other state lies 0.2 meV per Ag lower. That is so slight that parallel spins are shown by convention. The gap depends on the order: in r²SCAN and on the same k-points, another state, with opposed spins and no net moment, has a gap that is 0.09 eV wider. The list leaves out further states, from +0.1 up.", "Without a U, the gap in r²SCAN of a compound with moments on an open d shell can be several times too narrow."]}}